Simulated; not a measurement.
{"formula": "C14H22N2Sn", "space_group": "Cmcm", "property": "electric field gradients and quadrupole couplings", "method": {"name": "r²SCAN+rVV10", "program": "dft", "known_error": "In our tests on 74 crystals, 83 quadrupole couplings of various elements lay typically 10% from the measured ones, and within 25% four times in five, though small ones can be far off."}, "notes": ["The gradients are for atoms at rest. Vzz is the tensor's principal value of largest size. A coupling is the size of eQVzz/h, for the isotope's tabulated quadrupole moment Q (Stone, IAEA, INDC(NDS)-0833, 2021). A site's number counts its element's sites in the structure's order.", "Spin–orbit coupling is left out, which can move the gradients at and beside Sn. In our tests it moved some heavy elements' by next to nothing, and Bi's in Bi₂Se₃ by over half.", "Our tests had no ²H, and no ¹⁴N in a molecule. Where water or a CH₃, NH₃ or NH₄ group turns, a measured coupling is an average, and can be far smaller."], "caution": "Some of these results are doubtful; see the notes after them.", "values": {"sites": {"N": {"Vzz_1e21_V_per_m2": 5.92, "asymmetry": 0.84, "Vzz_axis": "at 31° to its shortest bond (to C)", "isotope": "14N", "quadrupole_coupling_size_MHz": 2.92, "highest_NQR_line_MHz": 2.81}, "H1": {"Vzz_1e21_V_per_m2": 2.99, "asymmetry": 0.07, "isotope": "2H", "quadrupole_coupling_size_MHz": 0.207, "highest_NQR_line_MHz": 0.159}, "H2": {"Vzz_1e21_V_per_m2": 2.94, "asymmetry": 0.08, "isotope": "2H", "quadrupole_coupling_size_MHz": 0.203, "highest_NQR_line_MHz": 0.157}, "H3": {"Vzz_1e21_V_per_m2": 2.8, "asymmetry": 0.02, "isotope": "2H", "quadrupole_coupling_size_MHz": 0.194, "highest_NQR_line_MHz": 0.146}, "H4": {"Vzz_1e21_V_per_m2": 2.74, "asymmetry": 0.01, "isotope": "2H", "quadrupole_coupling_size_MHz": 0.19, "highest_NQR_line_MHz": 0.143}, "H5": {"Vzz_1e21_V_per_m2": 2.81, "asymmetry": 0.03, "isotope": "2H", "quadrupole_coupling_size_MHz": 0.194, "highest_NQR_line_MHz": 0.147}, "H6": {"Vzz_1e21_V_per_m2": 2.91, "asymmetry": 0.03, "isotope": "2H", "quadrupole_coupling_size_MHz": 0.201, "highest_NQR_line_MHz": 0.152}, "H7": {"Vzz_1e21_V_per_m2": 2.82, "asymmetry": 0.03, "isotope": "2H", "quadrupole_coupling_size_MHz": 0.195, "highest_NQR_line_MHz": 0.148}, "Sn": {"Vzz_1e21_V_per_m2": -38.0, "asymmetry": 0.48}, "C1": {"Vzz_1e21_V_per_m2": -2.02, "asymmetry": 0.63}, "C2": {"Vzz_1e21_V_per_m2": 1.6, "asymmetry": 0.46}, "C3": {"Vzz_1e21_V_per_m2": 2.1, "asymmetry": 0.09}, "C4": {"Vzz_1e21_V_per_m2": 2.33, "asymmetry": 0.26}, "C5": {"Vzz_1e21_V_per_m2": 0.37, "asymmetry": 0.15}, "C6": {"Vzz_1e21_V_per_m2": 0.56, "asymmetry": 0.59}}}, "structure": {"cell": {"a": 6.793, "b": 10.517, "c": 19.386}, "sites": [["N", "8f", 0, 0.1608, 0.1815], ["H", "8f", 0, 0.0782, 0.6228], ["H", "8f", 0, 0.2793, 0.6865], ["H", "8f", 0, 0.3406, 0.0368], ["H", "16h", 0.1306, 0.3672, 0.1143], ["H", "16h", 0.1809, 0.1443, 0.0164], ["H", "16h", 0.2051, 0.0243, 0.0791], ["H", "16h", 0.1837, 0.3266, 0.5928], ["Sn", "4c", 0, 0.3154, 0.25], ["C", "8f", 0, 0.0432, 0.2126], ["C", "8f", 0, 0.0748, 0.6785], ["C", "8f", 0, 0.1792, 0.106], ["C", "8f", 0, 0.1898, 0.7142], ["C", "8f", 0, 0.3223, 0.0922], ["C", "16h", 0.1864, 0.1259, 0.0718]], "relaxed_in": "r²SCAN+rVV10", "starting_structure": "a measured one from the Crystallography Open Database"}, "ground_state": {"method": "r²SCAN+rVV10", "program": "dft", "energy_above_hull_meV_per_atom": 113, "magnetic_order": "none"}, "notes_on_the_results": {"notes": ["By Löwdin's projections, N's p orbital along the axis of Vzz holds 1.14 electrons, and the two across it 1.47 each on average. These counts move charge from anions to cations, so they compare only between sites with like neighbours, and to about 0.03 electron. In our tests such counts followed large changes of a gradient, but not always those of about 10%.", "Where the asymmetry is near 1, Vzz's sign and axis say little.", "The remaining notes are on the crystal's structure and ground state.", "In our tests on crystals of molecules, so narrow a gap in r²SCAN+rVV10 was typically 25 to 40% narrower than HSE06's, which may itself be too narrow."]}, "run_times": {"this_property": ["r²SCAN+rVV10 single point with electric field gradients (78 atoms, 60 k-points): 21 s on 16 vCPUs (AMD EPYC).", "r²SCAN+rVV10 single point (78 atoms, 60 k-points): 38 s on 16 vCPUs (AMD EPYC).", "Together these used 16 vCPU-minutes."]}}